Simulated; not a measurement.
{"formula": "Nb4Cr2Ga3C3", "space_group": "C2/c", "property": "electric field gradients and quadrupole couplings", "method": {"name": "r²SCAN", "program": "dft", "known_error": "In our tests on 74 crystals, none a known magnet or with a U, 83 quadrupole couplings lay typically 10% from the measured ones, but small ones can be far off, and in four salts with nearly degenerate d orbitals Fe's Mössbauer splittings were mostly 1.6 to 3 times too large."}, "notes": ["The gradients are for atoms at rest. Vzz is the tensor's principal value of largest size. A coupling is the size of eQVzz/h, for the isotope's tabulated quadrupole moment Q (Stone, IAEA, INDC(NDS)-0833, 2021). A site's number counts its element's sites in the structure's order.", "The gradients are those of the magnetic state, whose order, uneven filling of the orbitals or slight distortion can give a site a gradient or an asymmetry that the structure's symmetry forbids. Where it makes a site's atoms differ, the largest is given. An NQR line leaves out the hyperfine field of that order, which would split it.", "The remaining notes are on the crystal's structure and ground state.", "r²SCAN puts the magnetic metals Cr, Fe and Co too low in energy beside many of their compounds, so one that has been made can seem unstable, most of all where that element is among its competing phases.", "r²SCAN can give a metal moments that are too large, or that the real one lacks, and can choose the wrong order."], "caution": "The crystal's structure or ground state is in some doubt; see the notes after the results.", "structure": {"cell": {"a": 9.329, "b": 5.385, "c": 13.333, "beta": 103.53}, "sites": [["Nb", "8f", 0.1134, 0.0855, 0.0916], ["Nb", "8f", 0.2206, 0.083, 0.4085], ["Cr", "8f", 0.0546, 0.4172, 0.916], ["Ga", "4e", 0, 0.882, 0.25], ["Ga", "8f", 0.1486, 0.4348, 0.2504], ["C", "4c", 0.25, 0.25, 0], ["C", "8f", 0.0819, 0.2539, 0.5001]], "relaxed_in": "r²SCAN", "starting_structure": "a calculated one from the Open Quantum Materials Database"}, "values": {"sites": {"Nb1": {"Vzz_1e21_V_per_m2": 2.56, "asymmetry": 0.2, "isotope": "93Nb", "quadrupole_coupling_size_MHz": 19.8, "highest_NQR_line_MHz": 3.29}, "Nb2": {"Vzz_1e21_V_per_m2": 2.62, "asymmetry": 0.16, "isotope": "93Nb", "quadrupole_coupling_size_MHz": 20.3, "highest_NQR_line_MHz": 3.37}, "Cr": {"Vzz_1e21_V_per_m2": 0.59, "asymmetry": 0.52, "isotope": "53Cr", "quadrupole_coupling_size_MHz": 2.15, "highest_NQR_line_MHz": 1.12}, "Ga1": {"Vzz_1e21_V_per_m2": -12.4, "asymmetry": 0.28, "Vzz_axis": "at 37° to its shortest bond (to Cr)", "isotope": "69Ga", "quadrupole_coupling_size_MHz": 51.4, "highest_NQR_line_MHz": 26.0}, "Ga2": {"Vzz_1e21_V_per_m2": -12.5, "asymmetry": 0.27, "Vzz_axis": "at 36° to its shortest bond (to Cr)", "isotope": "69Ga", "quadrupole_coupling_size_MHz": 51.6, "highest_NQR_line_MHz": 26.1}, "C1": {"Vzz_1e21_V_per_m2": 0.96, "asymmetry": 0.25}, "C2": {"Vzz_1e21_V_per_m2": -0.48, "asymmetry": 0.29}}}, "ground_state": {"method": "r²SCAN", "program": "dft", "energy_above_hull_meV_per_atom": 65, "magnetic_order": "antiferromagnetic"}, "notes_on_the_results": {"notes": ["By Löwdin's projections, Ga1's p orbital along the axis of Vzz holds 0.97 electrons, and the two across it 0.65 each on average; Ga2's p orbital along the axis of Vzz holds 0.97 electrons, and the two across it 0.65 each on average. These counts move charge from anions to cations, so they compare only between sites with like neighbours, and to about 0.03 electron. In our tests such counts followed large changes of a gradient, but not always those of about 10%.", "At Nb1, Nb2, Cr, C1 and C2, a coarser mesh of k-points may change the gradient by up to a quarter, or by 0.04 × 10²¹ V/m² where it is small.", "The remaining notes are on the crystal's structure and ground state.", "Against the structure on which the magnetic orders were first compared, the lowest one's relaxation strains the crystal by up to 1.5% and shifts atoms by up to 0.04 Å."]}, "run_times": {"this_property": ["r²SCAN single point with electric field gradients, 2 runs (24 atoms, spin-polarised): 5.2 min (288 k-points) and 12 min (576 k-points) on 16 vCPUs (Intel Xeon).", "r²SCAN single point (24 atoms, 288 k-points, spin-polarised): 3.6 min on 16 vCPUs (Intel Xeon).", "Together these used 5.5 vCPU-hours."]}}